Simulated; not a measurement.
{"formula": "SrInGa2", "space_group": "Pnma", "property": "plasma frequency and Fermi velocity", "method": {"name": "r²SCAN", "program": "The DFT code and BoltzTraP2 26.3.1", "known_error": "In our tests on 28 metals, its plasma frequencies missed the measured ones by 13% in the median and were mostly too high, most of all in the magnets Fe and FeSn, at 1.7 and 2.6 times the measured."}, "notes": ["BoltzTraP2 interpolated the bands from 649 irreducible k-points. The sums over the Fermi surface are at 300 K, without spin–orbit coupling. The plasma frequency is Drude's, unscreened. All electrons are taken to have one mean free path λ, which isn't calculated. Correlations that make electrons heavier are left out."], "structure": {"cell": {"a": 7.63, "b": 4.444, "c": 11.775}, "sites": [["Sr", "4c", 0.1363, 0.25, 0.1371], ["In", "4c", 0.1568, 0.25, 0.4407], ["Ga", "4c", 0.0304, 0.25, 0.6618], ["Ga", "4c", 0.1866, 0.25, 0.849]], "relaxed_in": "r²SCAN", "starting_structure": "a calculated one from the Alexandria database"}, "values": {"plasma_frequency_eV": 3.17, "rms_fermi_velocity_1e5_m_per_s": 5.47, "resistivity_times_mean_free_path_1e-16_ohm_m2": 28.2, "lowest_plasma_frequency_eV": 2.15, "highest_plasma_frequency_eV": 4.43, "resistivity_times_mean_free_path_along_best_axis_1e-16_ohm_m2": 15.5, "resistivity_times_mean_free_path_along_worst_axis_1e-16_ohm_m2": 57.3}, "ground_state": {"method": "r²SCAN", "program": "dft", "energy_above_hull_meV_per_atom": 30, "magnetic_order": "none"}, "notes_on_the_results": {"notes": ["The plasma frequency is 4.43 eV along b, 2.43 along c and 2.15 along a, with a root mean square of 3.17. On their own k-mesh, these sums have 0.32 states per eV and atom at the Fermi level.", "The resistivity times λ is 15.5 × 10⁻¹⁶ Ω m² along b, 41.1 along c and 57.3 along a, with a harmonic mean of 28.2."]}, "run_times": {"this_property": ["r²SCAN single point with band energies, 7 runs (16 atoms, 112 k-points): from 12 s (bands at 108 k-points) to 55 s (bands at 649 k-points) on 16 vCPUs, summing to 3.8 min.", "BoltzTraP2, band interpolation and Boltzmann transport, 4 runs (16 atoms, 6 bands): from 2 s (46 irreducible k-points) to 3 s (649 irreducible k-points) on 4 vCPUs (AMD EPYC), summing to 9 s.", "Together these used 61 vCPU-minutes."]}}